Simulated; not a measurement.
{"formula": "MgPd14Sb", "space_group": "P4/mmm", "property": "relaxed structure and formation energy", "method": {"name": "r²SCAN", "program": "dft", "known_error": "On alloys and other crystals with few anions or none in our tests, it missed measured formation enthalpies by 0.05 eV per atom and volumes by 1.5% on average. Its competing phases and elements may have used any of our builds. Put on one zero, their energies agreed within 0.13 meV per atom in nine of ten, but about one magnetic run in fifty ended in another state."}, "notes": ["A learned potential took the relaxation's first steps, and DFT finished it. No distortion of lower symmetry was looked for, except any that an order of spins or orbitals brings, so the crystal may be unstable against one.", "The values with spin–orbit coupling rest on a further run, with no atom moved. All the others leave it out.", "The hull is built from a list of measured and predicted phases of these elements, in the same method. Most of those were relaxed by a learned potential and then loosely by DFT, which in a few left the potential's cell as it was.", "In our tests the cohesive energies of 22 transition metals missed by 0.4 eV per atom on average, and a compound carries its elements' errors in proportion.", "The states at the Fermi level are averaged over about 0.1 eV.", "A label such as Pd1 counts that element's sites, in the structure's order.", "The formation energy is relative to hcp Mg, fcc Pd (ferromagnetic in r²SCAN, unlike the real metal; the moments lower that metal by about 10 meV per Pd atom) and rhombohedral Sb.", "Our list of phases has no other structure of this formula, so none was compared."], "values": {"formation_energy_eV_per_atom": -0.239, "energy_above_hull_meV_per_atom": 13, "cohesive_energy_eV_per_atom": 4.09, "band_gap_eV": 0.0, "states_at_fermi_level_per_eV_per_atom": 1.04, "unenhanced_sommerfeld_coefficient_mJ_per_K2_per_mol_of_atoms": 2.46, "density_g_per_cm3": 11.13, "volume_Å3_per_atom": 15.25, "magnetic_order": "none", "formation_energy_with_spin_orbit_eV_per_atom": -0.237, "band_gap_with_spin_orbit_eV": 0.0, "states_at_fermi_level_with_spin_orbit_per_eV_per_atom": 1.03, "dimensions_of_bonding": 3, "is_polar": false, "nearest_neighbours_Å": {"Mg–Pd": 2.77, "Pd–Pd": 2.77, "Pd–Sb": 2.78}, "neighbours": {"Mg": "12 Pd (8 at 2.77 and 4 at 2.80 Å) [cuboctahedron]", "Pd1, Pd2 and Pd3": "12 Pd at 2.78 to 2.80 Å [cuboctahedron]", "Pd4": "8 Pd at 2.77 Å, 2 Mg at 2.80 Å and 2 Sb at 2.80 Å [cuboctahedron]", "Pd5": "1 Mg at 2.77 Å, 10 Pd at 2.77 to 2.81 Å and 1 Sb at 2.78 Å [cuboctahedron]", "Sb": "12 Pd (8 at 2.78 and 4 at 2.80 Å) [cuboctahedron]"}, "shortest_distances_of_other_pairs_Å": {"Mg–Sb": 3.96}, "lowest_mixture_of_other_formulas": [{"formula": "MgPd7", "space_group": "Fm-3m", "share_of_atoms": 0.5, "formation_energy_eV_per_atom": -0.263, "structure_is_by_analogy": true}, {"formula": "Pd13Sb2", "space_group": "P-1", "share_of_atoms": 0.469, "formation_energy_eV_per_atom": -0.256, "structure_is_by_analogy": true}, {"formula": "Pd", "share_of_atoms": 0.031}], "energy_above_that_mixture_meV_per_atom": 13}, "structure": {"cell": {"a": 5.603, "c": 7.775}, "sites": [["Mg", "1a", 0, 0, 0], ["Pd", "1b", 0, 0, 0.5], ["Pd", "1d", 0.5, 0.5, 0.5], ["Pd", "2e", 0, 0.5, 0.5], ["Pd", "2f", 0, 0.5, 0], ["Pd", "8r", 0.2496, 0.2496, 0.2495], ["Sb", "1c", 0.5, 0.5, 0]], "relaxed_in": "r²SCAN", "before_relaxation": {"source": "a calculated one from the Alexandria database", "space_group": "P4/mmm", "cell": {"a": 5.68, "c": 7.784}, "sites": [["Mg", "1a", 0, 0, 0], ["Pd", "1b", 0, 0, 0.5], ["Pd", "1d", 0.5, 0.5, 0.5], ["Pd", "2e", 0, 0.5, 0.5], ["Pd", "2f", 0, 0.5, 0], ["Pd", "8r", 0.2497, 0.2497, 0.2493], ["Sb", "1c", 0.5, 0.5, 0]]}}, "notes_on_the_results": {"notes": ["The relaxed crystal is itself among the listed phases, one from Alexandria.", "No lower state came from starting with parallel or opposed spins."]}, "run_times": {"relaxation_and_ground_state": ["The learned potential PET-MAD, first guess at the structure, which DFT may not use (16 atoms): 17 s on 4 vCPUs (AMD EPYC).", "r²SCAN single point, 17 runs (16 atoms): from 17 s (150 k-points, light settings) to 56 s (150 k-points, spin-polarised, light settings) on 4 vCPUs (Intel Xeon), summing to 9.9 min.", "r²SCAN single point, 3 runs (16 atoms): from 19 s (150 k-points, spin-polarised, light settings) to 42 s (864 k-points) on 16 vCPUs, summing to 81 s.", "r²SCAN relaxation, 2 runs (16 atoms): 11 s (150 k-points, 4 steps) and 35 s (864 k-points, 5 steps) on 16 vCPUs.", "r²SCAN single point with band energies (16 atoms, 245 k-points, bands at 100 k-points): 48 s on 16 vCPUs (Intel Xeon).", "r²SCAN single point with density of states (16 atoms, 72 k-points, 576-point k-mesh for the density of states): 10 s on 16 vCPUs (AMD EPYC).", "r²SCAN+SOC single point with density of states (16 atoms, 72 k-points, 576-point k-mesh for the density of states): 33 s on 16 vCPUs (AMD EPYC).", "Together these used 99 vCPU-minutes."]}}